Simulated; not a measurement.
{"formula": "CoIr2", "space_group": "Cmcm", "property": "magnetic ground state among collinear orders", "method": {"name": "r²SCAN", "program": "dft", "known_error": "On metals of V to Ni other than oxides and halides in our tests, it told rightly whether a magnet has a net moment or is an antiferromagnet in 82 of 96, made strong magnets' net moments 14% too large on average, and gave moments to 13 of 22 that have no magnetic order. Its competing phases and elements may have used any of our builds. Put on one zero, their energies agreed within 0.13 meV per atom in nine of ten, but about one magnetic run in fifty ended in another state."}, "notes": ["The moments are spins alone, and a site's is that within a sphere whose radius is about 0.4 of its atom's shortest bond.", "A label such as Ir2 counts that element's sites, in the structure's order.", "The values with spin–orbit coupling rest on a further run, with no atom moved and the spins started along c. All the others leave it out.", "r²SCAN puts the magnetic metals Cr, Fe and Co too low in energy beside many of their compounds, so one that has been made can seem unstable, most of all where that element is among its competing phases.", "Plain r²SCAN's moments in the antiferromagnetic metals that we tested were about right where the measured ones are large, but 1 to 2 μB too high where those are about 2 μB or less. Plain r²SCAN also gives moments, small or large, to many metals that have no magnetic order."], "caution": "Some of these results are doubtful; see the notes after them.", "values": {"magnetic_order": "antiferromagnetic", "kind_of_order_is_decided_in_this_method": true, "net_moment_μB_per_formula_unit": 0.0, "site_moments_μB": {"Co": [1.92, -1.92], "Ir2": [0.1, -0.1]}, "with_spin_orbit": {"sizes_of_spin_moments_μB": {"Co": 1.9}}, "without_it_on_the_same_k_points": {"sizes_of_spin_moments_μB": {"Co": 1.92}}, "list_of_orders": [{"order": "the ground state's order (spins opposed in none of the Co–Co pairs at 2.58 Å, all at 3.76 Å, none at 3.78 Å, half at 4.68 Å, half at 5.91 Å and none at 5.94 Å)", "energy_meV_per_magnetic_atom": -39}, {"order": "spins opposed in half of the Co–Co pairs at 2.58 Å, none at 3.76 Å, all at 3.78 Å, half at 4.68 Å, all at 5.91 Å and half at 5.94 Å", "energy_meV_per_magnetic_atom": -21}, {"order": "parallel spins", "energy_meV_per_magnetic_atom": 0}, {"order": "spins opposed in half of the Co–Co pairs at 2.58 Å, none at 3.76 Å, all at 3.78 Å, half at 4.68 Å, none at 5.91 Å and half at 5.94 Å", "energy_meV_per_magnetic_atom": 3.6}, {"order": "spins opposed in all of the Co–Co pairs at 2.58 Å, all at 3.76 Å, none at 3.78 Å, half at 4.68 Å, half at 5.91 Å and all at 5.94 Å", "energy_meV_per_magnetic_atom": 48}]}, "structure": {"cell": {"a": 3.738, "b": 11.285, "c": 3.768}, "sites": [["Co", "4c", 0, 0.0782, 0.25], ["Ir", "4c", 0, 0.417, 0.25], ["Ir", "4c", 0, 0.7531, 0.25]], "relaxed_in": "r²SCAN", "starting_structure": "a calculated one from the Alexandria database"}, "ground_state": {"method": "r²SCAN", "program": "dft", "energy_above_hull_meV_per_atom": 33}, "notes_on_the_results": {"notes": ["By their coarse meshes of k-points, the list's energies can be several meV off.", "Spins are parallel out to 2.58 Å, and opposed in all of the Co–Co pairs at 3.74 Å and in none at 3.77 Å. The spins form alternating (110) layers, 3.5 Å apart.", "This is the lowest state found from ten collinear starts. The list's distances and energies, per Co, are from rougher runs with fewer k-points, on the structure relaxed from parallel spins. With the two compared states relaxed and with the full k-points, this state lies 42 meV per Co below parallel spins. The list leaves out further states, from +22 up."]}}